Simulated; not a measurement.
{"formula": "NaBi(SeO4)2", "space_group": "C2/m", "property": "band gap", "method": {"name": "HSE06, without phonons or spin–orbit coupling, but for the values that name the coupling", "program": "dft", "known_error": "In our tests on 56 compounds of Tl, Pb or Bi, HSE06 without spin–orbit coupling missed the measured gap by 0.5 eV on average, and was usually too wide."}, "notes": ["HSE06's band edges were sought on its k-mesh, at points where the ground state's bands lie at or near their edges, and where its own levels pointed to a narrower gap. So a place that symmetry doesn't fix is usually taken from those bands, and is only rough.", "The change that spin–orbit coupling makes to the gap is from HSE06 made self-consistent with it.", "In our tests on 16 gaps under 4 eV, HSE06 with the coupling was 0.2 eV narrower than measured on average, and it can be 1 eV narrower in an ionic crystal.", "Coordinates of k are in the reciprocal axes of the conventional cell."], "values": {"band_gap_eV": 4.63, "gap_type": "indirect", "valence_top_at": "near k = (0, 0.44, 0.49)", "conduction_bottom_at": "zone-boundary point k = (0, 0, 0.5)", "least_direct_gap_eV": 4.93, "least_direct_gap_at": "zone-boundary point k = (0, 0, 0.5)", "band_gap_with_spin_orbit_eV": 4.03, "least_direct_gap_with_spin_orbit_eV": 4.34}, "structure": {"cell": {"a": 8.613, "b": 5.729, "c": 7.567, "beta": 90.36}, "sites": [["Na", "2a", 0, 0, 0], ["Bi", "2c", 0, 0, 0.5], ["Se", "4i", 0.364, 0, 0.2518], ["O", "4i", 0.26, 0, 0.0754], ["O", "4i", 0.2669, 0, 0.4408], ["O", "8j", 0.0232, 0.2636, 0.7413]], "relaxed_in": "r²SCAN", "starting_structure": "a calculated one, made by putting other elements into a structure from the Materials Project or the Crystallography Open Database and relaxing it with the learned potential PET-OMat"}, "ground_state": {"method": "r²SCAN", "program": "dft", "energy_above_hull_meV_per_atom": 23, "band_gap_eV": 3.69, "band_gap_with_spin_orbit_eV": 3.19, "magnetic_order": "none"}, "notes_on_the_results": {"notes": ["The remaining notes are on the crystal's structure and ground state.", "The crystal lies 23 meV per atom above another structure of this formula, one from OQMD in space group I-4."]}, "run_times": {"this_property": ["HSE06 single point with band energies, 2 runs (12 atoms): 9 s (36 k-points, bands at 6 k-points) and 10 s (24 k-points, bands at 2 k-points) on 16 vCPUs (AMD EPYC).", "HSE06+SOC single point with band energies (12 atoms, 24 k-points, bands at 2 k-points): 88 s on 16 vCPUs (Intel Xeon).", "Together these used 29 vCPU-minutes."]}}